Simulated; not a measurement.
{"formula": "BaCu5As3", "space_group": "Cmcm", "property": "optical response and colour of a metal", "method": {"name": "r²SCAN", "program": "dft", "known_error": "In our tests on 21 metals, its reflectance near 633 nm missed the measured one by 4 percentage points in the median, but by 19 to 28 in copper, TiN and AuAl₂, and in an earlier test by 38 in VN."}, "notes": ["The spectrum is that of independent particles, without local fields or spin–orbit coupling. The free electrons' damping isn't calculated, but taken as 0.1 eV. The transitions between bands are smeared by 0.1 eV, and their lifetimes, which would smooth peaks and dips, are left out.", "A reflectance is a flat surface's at normal incidence, and the colour is that of its mirror reflection in daylight. They and ε are means over polarisations. The film is free-standing and has that mean ε, and the sunlight is AM1.5G. The sphere is far smaller than the wavelength, and a value for a range is a mean over photon energy. The dip is the lowest clear local minimum from 390 to 750 nm, and its place is only rough.", "r²SCAN puts the filled d bands of Cu too high, so any transitions from them begin too low, in a true metal by some tenths of an eV.", "The lowest plasmon is taken as the first energy at which ε₁ rises through zero with an ε₂ under 2, or under 5 if that zero is sharp. The strongest peak of energy loss can lie far higher. Over 8 eV ε₁ often grazes zero, so the plasmon can be many eV wide, and another zero could have counted. Its energy hasn't been tested against measurement."], "structure": {"cell": {"a": 4.006, "b": 12.549, "c": 12.32}, "sites": [["Ba", "4c", 0, 0.1686, 0.25], ["Cu", "4a", 0, 0, 0], ["Cu", "8f", 0, 0.1847, 0.5652], ["Cu", "8f", 0, 0.4488, 0.1463], ["As", "4c", 0, 0.8882, 0.25], ["As", "8f", 0, 0.3769, 0.5424]], "relaxed_in": "r²SCAN", "starting_structure": "a calculated one from the Alexandria database"}, "values": {"unscreened_plasma_energy_of_free_electrons_eV": 3.42, "least_unscreened_plasma_energy_over_polarisations_eV": 2.2, "polarisation_of_plasmon_and_onset": "along a", "lowest_plasmon_eV": 13.84, "interband_onset_eV": null, "reflectance_percent": {"450 nm": 44, "550 nm": 41, "633 nm": 36, "650 nm": 36}, "permittivity_at_633_nm": {"ε1": 8.4, "ε2": 10}, "dip_in_reflectance": {"wavelength_nm": 750, "reflectance_percent": 32}, "interband_ε2": {"0.5 eV": 39, "0.75 eV": 31, "1 eV": 17, "1.25 eV": 12, "1.5 eV": 7.6, "2 eV": 10, "3 eV": 14, "5 eV": 7.8}, "colour_CIELAB": {"L*": 70, "a*": -4, "b*": -4, "C*": 6}, "sunlight_absorbed_by_an_opaque_piece_percent": 53, "daylight_through_a_10_nm_film_percent": 32, "width_of_hyperbolic_range_eV": 0.0, "absorption_of_a_small_sphere_in_water_um2_per_um3": {"400 to 700 nm": 12, "700 to 1350 nm": 10}, "mean_interband_ε2_from_800_to_2500_nm": 20}, "ground_state": {"method": "r²SCAN", "program": "dft", "energy_above_hull_meV_per_atom": 8, "magnetic_order": "none"}, "notes_on_the_results": {"notes": ["The free electrons' plasma energy is 3.42 eV (4.3 along a, 3.4 along b and 2.2 along c). The plasmon is given for light polarised along a, where the crystal conducts best. That polarisation's ε₁ first rises through zero at 1.58 eV, but with an ε₂ of 4.7 that is too damped to count as a plasmon. With such a loss a zero counts only if its width is under a fifth of its energy, and this one's width is 0.33 eV. The lowest zero that is sharp, or has little loss, is the plasmon at 13.84 eV.", "Up to 8 eV, the mean ε₂ of the transitions between bands has a local peak of 15 at 2.6 eV. For light polarised along a, the ε₂ of the transitions between bands is already over 1 at 0.3 eV, the lowest energy that is looked at, so no onset is given. A clear window, in which it stays under 1 just above the plasmon, is looked for only where the plasmon lies under 5 eV.", "At 633 nm, by axis, ε is 6.5 + 6.2i along a, 6.6 + 10i along b and 12 + 15i along c. Depending on the polarisation, it reflects 28% along a, 36% along b and 43% along c, a contrast of 15 points.", "Between 0.5 and 5 eV, a small sphere of it in water absorbs with its most prominent peak at 1.49 eV, where its cross-section for each volume is 18 μm² per μm³ and ε is −2.7 + 5.2i for the polarisation that absorbs most. By 5 eV that cross-section has risen further, to 61. The sphere's plasmon needs ε₁ near −3.5 and a small ε₂.", "From 2.90 eV to 3.70 eV, ε₁ is negative for one polarisation and positive for another, and that is the widest of several such stretches. But to count as hyperbolic it has to be larger in size than ε₂ in both, and no such range is 0.05 eV wide. Within that stretch it comes nearest at 3.16 eV, where ε is 5.7 + 15i along a, 2.0 + 12i along b and −1.3 + 13i along c."]}, "run_times": {"this_property": ["r²SCAN single point with independent-particle optics (18 atoms, 192 k-points, 254 bands, k·p interpolation between the k-points): 2.9 min on 16 vCPUs (Intel Xeon)."]}}